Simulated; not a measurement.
{"title": "The residual resistivity of RuAl (CsCl type) with a long-range order of 0.51", "composition, at.%": {"Ru": 50.0, "Al": 50.0}, "the perfect crystal": "RuAl (CsCl type), Pm-3m (221)", "series": ["The residual resistivity of RuAl (CsCl type) as it loses its order", "The residual resistivity of aluminides with a long-range order of about 0.5"], "method": "The Kubo–Greenwood formula, summed by our own script on the levels and velocities of plane-wave PAW DFT in VASP 6.6.1, in PBEsol, r²SCAN and LDA, all on structures that PBEsol relaxed at 400 eV on 2×2×2 k-points. Each method has one self-consistent run on each cell, on 8 other inequivalent k-points, at 400 eV, with a Gaussian smearing of 0.1 eV and the PBE PAW datasets Al and Ru. The moments are collinear and began parallel, but were free to turn over, and no other magnetic order was tried. Each spin's resistivity is fitted alone, and the two are combined in parallel, as if no spin flipped. PBEsol comes first, since r²SCAN tends to overestimate metals' moments. Since weak moments are easily lost, each run's charge first settled without spin, and moments of 1.2 μB on each Ru then had 20 steps of plain mixing, before Pulay's. The atoms' relaxation had no spin. The perfect crystal was run without spin. A periodic cell conducts perfectly by itself, so each one's conductivity, as a mean over directions, was summed with an added scattering rate η of 0.1 to 0.5 eV (a Lorentzian's half width), and fitted to 1/(ρ + aη) + cη. The result is the cells' mean ρ, and the extrapolation is our own. The atoms are at rest, so it leaves out phonons, as well as grain boundaries, surfaces, spin–orbit coupling and localisation beyond the cell.", "structures found by": "Three supercells of different shapes each had 106 Ru and 106 Al sites. In each, 26 random atoms of each element swapped places. The long-range order is 1 less the shares of each element's sites that hold the other, so that 0 is random. Each cell was shaken and relaxed on the learned potential PET-MAD, and PBEsol then relaxed its atoms and its cell. The disorder is frozen in, and wasn't annealed. We didn't calculate whether the crystal would hold so much, or would hold it in this form, so a real film may instead have other defects, clusters or a second phase.", "our tests": "We compared about 680 of our results with about 3 defects for each 100 sites, in PBEsol, with the dilute limit by another method and program, which they needn't match exactly. In hosts with ample carriers, about 530 defects with no spin gave a median of 0.99 times that limit, with four fifths between 0.78 and 1.22 times, and all between 0.3 and 2.5. Another 70 weak scatterers, whose limit is under 5 µΩ·cm, gave 0.8 to 2.3 times, and 34 that were run with spin 0.2 to 1.9. In semimetals and other hosts with few carriers, 46 gave 0.1 to 3.3 times. That leaves out the cases that we call unresolved and ten whose guests lay in another place, and no larger amount was compared. The functionals share these errors, so their spread is no bound on them.", "lab check": "This method narrowly passed its lab check on crystals. r²SCAN (or PBEsol, for three with moments) was off by a factor of 1.32 on average, where our limit for passing is 1.35, against the measured residual resistivities of 21 crystals with 2 to 26% of vacancies or solutes. It gave 0.6 to 1.3 times the measured value, but 3.5 times for one nitride whose perfect crystal is unstable. It put in the right order all ten pairs that differ only in amount, and whose measured values differ by over 20%. None had interstitials or exchanged atoms, and none was of NiAl, TiN, Ru, Mo, Rh or Ir.", "doubts": ["Its moments began parallel, and its electrons' spins never flip. Unaligned moments or spin–orbit coupling could raise the value. r²SCAN tends to overestimate metals' moments."], "results": {"PBEsol": {"the residual resistivity, in µΩ·cm": 227, "the same from each cell alone, µΩ·cm": [223, 237, 221], "the same from η of 0.2 to 0.6 eV, µΩ·cm": 223, "the same for each spin alone, along the starting moments and against them, as a mean over the cells with spin, µΩ·cm": [460, 450], "the same for the perfect crystal, which should give zero, µΩ·cm": 0.2, "states at the Fermi level, per eV and atom": 0.58, "the perfect crystal's states there": 0.81, "energy over the perfect crystal, eV per atom": 0.255, "mean and largest size of an atom's moment, μB": [0.01, 1.07], "each cell's net moment and the sum of its atoms' moments' sizes, μB": [[1.7, 1.8], [2.2, 2.5]]}, "r²SCAN": {"the residual resistivity, in µΩ·cm": 250, "the same from each cell alone, µΩ·cm": [246, 267, 237], "the same from η of 0.2 to 0.6 eV, µΩ·cm": 244, "the same for each spin alone, along the starting moments and against them, as a mean over the cells with spin, µΩ·cm": [490, 510], "the same for the perfect crystal, which should give zero, µΩ·cm": 0.2, "states at the Fermi level, per eV and atom": 0.49, "the perfect crystal's states there": 0.78, "energy over the perfect crystal, eV per atom": 0.271, "mean and largest size of an atom's moment, μB": [0.06, 1.53], "each cell's net moment and the sum of its atoms' moments' sizes, μB": [[7.9, 9.6], [12.9, 15.4], [9.5, 12.2]]}, "LDA": {"the residual resistivity, in µΩ·cm": 223, "the same from each cell alone, µΩ·cm": [219, 232, 219], "the same from η of 0.2 to 0.6 eV, µΩ·cm": 219, "the same for each spin alone, along the starting moments and against them, as a mean over the cells with spin, µΩ·cm": [450, 450], "the same for the perfect crystal, which should give zero, µΩ·cm": 0.2, "states at the Fermi level, per eV and atom": 0.59, "the perfect crystal's states there": 0.81, "energy over the perfect crystal, eV per atom": 0.261, "mean and largest size of an atom's moment, μB": [0.0, 0.83], "each cell's net moment and the sum of its atoms' moments' sizes, μB": [[1.3, 1.3], [0.7, 0.7], [0.0, 0.0]]}}, "the methods' range, as % of their mean": 12, "the relaxed cells, in PBEsol": {"density, g/cm³": 7.8, "the perfect crystal's density, g/cm³": 8.06, "swelling over the perfect crystal with as many sites, % by volume (unsure by 0.5 points or more)": 3.4, "the largest principal strain of any cell against the perfect crystal, at equal volumes, % (unsure by up to 2 points)": 1.4, "rms move of the atoms from their sites, Å": 0.21, "shortest and typical distance from an atom of the first element to the nearest of the second, Å": {"Al–Al": [2.5, 2.64], "Al–Ru": [2.4, 2.51], "Ru–Ru": [2.4, 2.62]}}, "the first cell": {"vectors, Å": [[-0.006, -12.084, 5.986], [3.057, -6.057, -12.003], [15.1, 3.013, 2.962]], "atoms, Å": [["Al", 4.66, -10.77, -7.63], ["Al", 4.54, -16.62, -4.52], ["Al", 4.46, -13.65, -4.63], ["Al", 4.37, -13.63, -1.44], ["Al", 4.53, -10.66, -4.53], ["Al", 4.24, -10.54, -1.47], ["Al", 4.46, -10.47, 1.42], ["Al", 4.43, -10.34, 4.44], ["Al", 4.5, -7.52, -7.68], ["Al", 2.97, -9.17, -6.08], ["Al", 4.5, -7.56, -4.36], ["Al", 4.33, -7.65, -1.66], ["Al", 2.64, -8.8, 0.28], ["Al", 4.53, -7.62, 1.48], ["Al", 4.43, -7.68, 4.5], ["Al", 4.41, -4.43, 1.38], ["Al", 7.65, -10.38, -7.7], ["Al", 4.34, -1.48, 1.49], ["Al", 7.47, -16.54, -4.44], ["Al", 7.49, -13.73, -4.54], ["Al", 7.53, -13.6, -1.54], ["Al", 7.53, -10.63, -4.26], ["Al", 5.86, -12.12, -2.89], ["Al", 7.79, -10.7, -1.58], ["Al", 7.71, -10.75, 1.48], ["Al", 7.53, -10.66, 4.4], ["Al", 6.11, -9.03, -6.13], ["Al", 7.37, -7.63, -4.1], ["Al", 6.19, -9.17, -0.2], ["Al", 7.39, -7.43, 1.24], ["Al", 7.55, -7.66, 4.64], ["Al", 10.7, -13.77, -4.58], ["Al", 7.34, -4.63, -4.66], ["Al", 7.93, -4.76, -1.6], ["Al", 5.85, -5.99, -0.34], ["Al", 7.63, -4.43, 1.48], ["Al", 6.01, -6.04, 2.94], ["Al", 7.43, -4.27, 4.31], ["Al", 6.15, -2.99, -0.15], ["Al", 7.66, -1.35, 1.42], ["Al", 5.81, 0.01, -0.15], ["Al", 10.56, -4.56, -10.48], ["Al", 10.79, -13.76, -1.48], ["Al", 9.04, -11.99, -6.02], ["Al", 10.68, -10.55, -4.32], ["Al", 9.27, -12.35, -2.96], ["Al", 10.69, -10.76, -1.42], ["Al", 10.55, -10.6, 4.18], ["Al", 9.04, -8.94, -5.82], ["Al", 10.83, -7.5, -4.53], ["Al", 10.55, -7.29, -1.68], ["Al", 9.3, -9.01, -0.12], ["Al", 10.94, -7.65, 1.64], ["Al", 8.99, -8.83, 2.89], ["Al", 9.25, -9.25, 6.03], ["Al", 10.59, -4.58, -7.63], ["Al", 9.05, -6.11, -5.93], ["Al", 10.73, -4.48, -4.38], ["Al", 9.31, -6.05, 0.25], ["Al", 8.93, -2.94, -5.89], ["Al", 10.7, -1.53, -4.43], ["Al", 10.46, -1.66, -1.59], ["Al", 10.49, -1.42, 1.45], ["Al", 13.46, -7.45, -7.61], ["Al", 13.67, -10.89, -4.61], ["Al", 13.55, -10.95, -1.53], ["Al", 13.51, -10.74, 1.56], ["Al", 13.88, -10.63, 4.29], ["Al", 12.26, -9.21, -6.19], ["Al", 13.67, -7.53, -4.51], ["Al", 12.22, -9.07, -2.83], ["Al", 13.65, -7.36, -1.46], ["Al", 13.69, -7.54, 1.49], ["Al", 13.83, -7.53, 4.37], ["Al", 12.15, -9.03, 5.73], ["Al", 13.54, -4.47, -7.61], ["Al", 13.58, -4.47, -4.46], ["Al", 13.58, -4.48, -1.43], ["Al", 13.57, -4.6, 1.45], ["Al", 16.53, -10.57, -4.4], ["Al", 13.64, -1.56, -4.52], ["Al", 13.72, -1.6, -1.61], ["Al", 13.6, -1.41, 1.46], ["Al", 11.96, -3.02, 3.03], ["Al", 13.66, -1.55, 4.45], ["Al", 12.09, -0.03, -0.2], ["Al", 13.63, 1.47, 1.56], ["Al", 16.82, -4.52, -7.58], ["Al", 16.7, -13.61, -1.5], ["Al", 16.73, -10.69, -1.58], ["Al", 16.74, -10.68, 1.52], ["Al", 16.52, -7.66, -1.53], ["Al", 15.03, -9.29, -0.03], ["Al", 1.55, -10.56, -1.53], ["Al", 1.41, -10.7, 1.54], ["Al", 1.47, -10.54, 4.49], ["Al", 15.13, -5.97, -6.14], ["Al", 16.67, -4.47, -4.57], ["Al", 16.53, -4.47, -1.49], ["Al", 1.58, -7.58, -1.74], ["Al", 16.66, -1.58, -4.56], ["Al", 1.42, -4.67, -4.58], ["Al", 1.58, -4.45, -1.55], ["Al", 15.27, -3.02, 2.82], ["Al", 1.53, -4.57, 1.61], ["Al", 4.49, -7.51, -10.51], ["Ru", 17.81, -8.99, -5.8], ["Ru", 15.1, -9.05, 8.88], ["Ru", 3.01, -15.13, -6.11], ["Ru", 3.09, -15.16, -2.97], ["Ru", 2.99, -12.03, -6.01], ["Ru", 3.04, -12.12, -3.02], ["Ru", 3.03, -12.11, 0.06], ["Ru", 3.13, -11.9, 3.0], ["Ru", 3.01, -9.17, -8.9], ["Ru", 2.99, -9.15, -3.21], ["Ru", 2.94, -9.0, 2.89], ["Ru", 3.09, -6.02, -8.99], ["Ru", 4.78, -4.61, -7.29], ["Ru", 3.11, -6.11, -5.99], ["Ru", 4.72, -4.49, -4.69], ["Ru", 3.05, -5.97, -3.04], ["Ru", 4.39, -4.31, -1.49], ["Ru", 3.08, -6.16, -0.03], ["Ru", 3.33, -6.04, 2.96], ["Ru", 3.07, -3.11, -5.94], ["Ru", 4.61, -13.73, 1.68], ["Ru", 2.93, -3.26, -3.26], ["Ru", 4.48, -1.66, -1.69], ["Ru", 2.89, -2.96, 0.02], ["Ru", 3.06, 0.03, -0.08], ["Ru", 6.0, -15.07, -6.03], ["Ru", 6.04, -15.06, -2.92], ["Ru", 6.31, -11.95, -6.0], ["Ru", 6.01, -11.91, -0.05], ["Ru", 5.87, -11.85, 2.94], ["Ru", 6.05, -9.03, -9.03], ["Ru", 7.77, -7.57, -7.5], ["Ru", 5.99, -9.25, -2.77], ["Ru", 7.8, -7.46, -1.21], ["Ru", 6.25, -8.97, 2.86], ["Ru", 6.07, -9.14, 5.95], ["Ru", 6.1, -6.05, -8.98], ["Ru", 7.53, -4.66, -7.34], ["Ru", 5.97, -6.47, -5.96], ["Ru", 5.97, -6.03, -2.91], ["Ru", 6.02, -2.75, -6.1], ["Ru", 7.28, -13.58, 1.7], ["Ru", 6.24, -3.35, -2.84], ["Ru", 7.37, -1.37, -1.63], ["Ru", 6.04, -2.89, 2.66], ["Ru", 10.49, -7.63, -7.37], ["Ru", 9.05, -15.07, -3.03], ["Ru", 9.09, -12.3, -0.07], ["Ru", 10.42, -10.32, 1.55], ["Ru", 9.1, -12.22, 2.92], ["Ru", 9.18, -9.04, -3.13], ["Ru", 10.42, -7.45, 4.55], ["Ru", 13.81, -13.68, -4.72], ["Ru", 9.06, -6.11, -9.14], ["Ru", 9.12, -6.05, -3.37], ["Ru", 10.54, -4.57, -1.39], ["Ru", 10.65, -4.58, 1.66], ["Ru", 8.67, -6.12, 2.95], ["Ru", 10.52, -4.79, 4.32], ["Ru", 8.98, -3.06, -3.14], ["Ru", 9.0, -3.0, -0.03], ["Ru", 9.05, -2.97, 2.93], ["Ru", 9.16, 0.12, -0.14], ["Ru", 10.9, 1.55, 1.4], ["Ru", 12.19, -15.15, -3.16], ["Ru", 13.62, -13.63, -1.44], ["Ru", 11.71, -11.89, -6.09], ["Ru", 12.03, -12.23, -3.1], ["Ru", 12.05, -12.15, 0.05], ["Ru", 12.12, -12.13, 3.08], ["Ru", 12.31, -9.14, -0.2], ["Ru", 12.27, -9.08, 3.13], ["Ru", 13.39, -7.59, 7.38], ["Ru", 12.12, -5.98, -9.1], ["Ru", 12.19, -5.99, -6.04], ["Ru", 12.18, -6.02, -3.01], ["Ru", 12.09, -6.11, 0.02], ["Ru", 12.27, -6.1, 3.06], ["Ru", 13.76, -4.27, 4.29], ["Ru", 12.31, -5.97, 5.78], ["Ru", 12.08, -3.1, -5.99], ["Ru", 12.09, -3.04, -2.9], ["Ru", 12.05, -2.93, 0.09], ["Ru", 12.09, -0.09, 3.12], ["Ru", 15.17, -15.1, -2.97], ["Ru", 15.13, -12.19, -3.0], ["Ru", 15.17, -12.08, -0.02], ["Ru", 15.23, -12.14, 2.93], ["Ru", 1.63, -13.53, 1.69], ["Ru", 14.97, -9.18, -6.04], ["Ru", 16.32, -7.44, -4.45], ["Ru", 14.88, -9.16, -2.84], ["Ru", 15.21, -9.1, 2.79], ["Ru", 15.02, -9.09, 6.0], ["Ru", 15.08, -6.02, -2.97], ["Ru", 15.14, -6.06, -0.01], ["Ru", 15.23, -5.99, 2.97], ["Ru", 1.3, -7.23, 1.76], ["Ru", 15.06, -6.01, 5.98], ["Ru", 4.52, -13.45, -7.68], ["Ru", 15.14, -3.15, -6.08], ["Ru", 15.14, -3.11, -3.08], ["Ru", 15.06, -2.98, 0.12], ["Ru", 15.09, 0.0, -0.04], ["Ru", 1.68, -1.51, -1.73], ["Ru", 15.16, -0.08, 2.97]]}, "run_times": ["relaxations with the learned potential PET-MAD, and not DFT, 4 runs (212 atoms): 30 to 1,043 s each on 4 vCPUs (AMD EPYC).", "PBEsol relaxation, in VASP, 5 runs (212 atoms): 418 to 5,629 s each on 32 vCPUs (AMD EPYC).", "r²SCAN single point with optical matrix elements, in VASP, 6 runs (212 atoms): 1,900 to 15,229 s each on 32 vCPUs (AMD EPYC, Intel Xeon).", "PBEsol single point with optical matrix elements, in VASP, 6 runs (212 atoms): 965 to 6,659 s each on 32 vCPUs (AMD EPYC, Intel Xeon).", "LDA single point with optical matrix elements, in VASP, 6 runs (212 atoms): 1,950 to 6,708 s each on 32 vCPUs (AMD EPYC, Intel Xeon)."]}